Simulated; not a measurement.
{"formula": "Ga3AlO6", "space_group": "P-1", "property": "point defect", "of": {"defect": "interstitial H"}, "method": {"name": "DD-RSH-CAM supercell at one k-point, with the atoms held where r²SCAN left them after a search in PBEsol, and corrected for its size", "program": "VASP 6.6.1, with our DFT code for the band gap and the permittivities, and pydefect 0.10.1 for the correction", "known_error": "Hydrogen's levels were 0.13 eV from measured ones on average in eight semiconductors, though in wide gaps it came out deep where a shallow state is also seen."}, "notes": ["Charges from +1 to −1 were calculated, in a supercell of 100 atoms whose images lie 10.4 Å apart. There, at one mean-value k-point, away from Γ, VASP relaxed eleven defect structures with PBEsol, and then, with r²SCAN, the best at each charge that the defect held. A relaxation stops, often at its first step in the second functional, once it is predicted to gain under 4 meV more in the first or 8 meV in the second, and that gain is counted. One that runs out of steps may have up to 50 meV left. The size correction (after Kumagai and Oba) uses a static permittivity of 9.2 to 11.9 by axis.", "Only its likeliest places were calculated, so a lower one may have been missed. Only the nearest neighbours are listed, so longer bonds may be left out.", "In our tests on nine oxides of Zn, Cd or main-group metals, DD-RSH-CAM's gap was always wider than the measured one, by 0.7 eV on average. So this gap may be too wide, and levels may lie nearer one edge or both than is given.", "The remaining notes are on the crystal's structure and ground state.", "The gap in r²SCAN is typically 20 to 30% too narrow, by our tests."], "values": {"host_band_gap_eV": 6.29, "stable_charges": [1, -1], "transition_levels": [{"charges": "+1/-1", "above_valence_band_eV": 5.43, "below_conduction_band_eV": 0.86}]}, "structure": {"cell": {"a": 6.001, "b": 6.244, "c": 6.498, "alpha": 71.31, "beta": 62.51, "gamma": 76.06}, "sites": [["Ga", "2i", 0.0764, 0.3186, 0.1892], ["Ga", "2i", 0.1054, 0.1787, 0.7049], ["Ga", "2i", 0.401, 0.8149, 0.2957], ["Al", "2i", 0.4206, 0.6808, 0.8207], ["O", "2i", 0.0618, 0.6551, 0.0613], ["O", "2i", 0.1294, 0.9929, 0.248], ["O", "2i", 0.2335, 0.3286, 0.3884], ["O", "2i", 0.2851, 0.6709, 0.6145], ["O", "2i", 0.3706, 0.998, 0.7633], ["O", "2i", 0.4497, 0.352, 0.9365]], "relaxed_in": "r²SCAN", "starting_structure": "an ordered model of a disordered alloy, made by putting other elements into a structure from the Materials Project or the Crystallography Open Database and relaxing it with the learned potential PET-OMat"}, "ground_state": {"method": "r²SCAN", "program": "our DFT code", "energy_above_hull_meV_per_atom": 3, "magnetic_order": "none"}, "notes_on_the_results": {"notes": ["VASP then ran DD-RSH-CAM on two of the defect's structures and on the perfect cell, with the atoms held. Those are the states that were stable in r²SCAN or might become so, and the hybrid hasn't tested any other charge. The valence-band top is the perfect cell's highest level, moved by r²SCAN's step from its k-point to the true top, and the gap of 6.3 eV is DD-RSH-CAM's by our DFT code. DD-RSH-CAM's share of exact exchange falls from 100% at short range to 28% at long range, which is the inverse of the crystal's electronic permittivity, and is half way between at 0.3 Å.", "As the Fermi level rises through the gap, the defect's charge goes from +1 to −1. (+1/−1) lies 5.43 eV above the valence-band top and 0.86 eV below the conduction-band bottom. It takes more than one electron at once (negative U), and there the charge 0 lies 0.82 eV higher by a hydrogen-like estimate.", "Counting from the valence-band top, the study from r²SCAN's energies, in HSE06's gap of 4.6 eV, has (+1/−1) at 4.15 eV. That puts (+1/−1) 0.48 eV below HSE06's conduction-band bottom.", "At a charge of +1, it has 1 O at 1.09 Å. At a charge of −1, it has 2 Ga at 1.65 Å."]}, "run_times": {"this_property": ["Our DFT code, r²SCAN DFPT permittivity and Born charges with their ground state (20 atoms, 48 k-points, further k-points of its own for the field's response): 1.7 min on 4 vCPUs (Intel Xeon Platinum 8259CL).", "Our DFT code, RPA@r²SCAN dielectric matrix at one q-point with its ground state (20 atoms, 4 k-points, 848 empty bands, 150 eV screening cutoff): 17 s on 16 vCPUs (AMD EPYC).", "Our DFT code, DD-RSH-CAM single point (20 atoms, 3×3×3 k-mesh): 37 s on 16 vCPUs (AMD EPYC).", "Our DFT code, DD-RSH-CAM's screened stand-in single point with band energies (20 atoms, 3×3×3 k-mesh, bands at 2 k-points): 54 s on 16 vCPUs (AMD EPYC).", "Our DFT code, r²SCAN single point (20 atoms, 48 k-points): 13 s on 4 vCPUs (AMD EPYC).", "Our DFT code, HSE06 single point with band energies (20 atoms, 3×3×3 k-mesh, bands at 2 k-points): 47 s on 16 vCPUs (AMD EPYC).", "Our DFT code, r²SCAN single point with band energies (20 atoms, 100 k-points, bands at 4 k-points): 10 s on 16 vCPUs (AMD EPYC).", "Our DFT code, r²SCAN DFPT Γ-point phonons, permittivity and Born charges with their ground state (20 atoms, 48 k-points, further k-points of its own for the field's response): 53 s on 16 vCPUs (AMD EPYC).", "pydefect, finite-size charge corrections, 13 runs: 2 to 3 s each on 4 vCPUs, summing to 29 s.", "Its runs, timed or not, include those on the perfect crystal, and the semilocal search for the defect's structures."]}}